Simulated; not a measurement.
{"material": "amorphous Ti₀.₇Ta₀.₃O₂.₁₅ on GaN", "family": "amorphous insulators on GaN and silicon carbide", "design": {"channel": "GaN", "host": "Ti", "guest": "Ta", "share": 0.3, "nitrogen": 0}, "what": "band alignment of amorphous Ti₀.₇Ta₀.₃O₂.₁₅ on GaN(0001)", "method": "The line-up is the mean of 10 stacks in r²SCAN, and the insulator's edges are the median of 6 vibrating cells in dielectric-dependent PBE0. All were quenched with the learned potential PET-MAD. The channel's edges are HSE06's, with spin–orbit coupling. The code is our DFT code, but for the channel's lattice and spin–orbit shift and the permittivity, which are VASP's. The interfaces are abrupt, with no interlayer. A stack has a gap if r²SCAN gives it over 0.3 eV at its one k-point. The others are averaged in, and the barriers are unsound if they are the majority. VASP is version 6.6.1, in our patched build r9 for the channel, and our patched build r10 for the permittivity. Stacks and cells of the glass are tested by their structures, with limits of our own, and those that fail are left out of the means. A stack fails if no chain of bonds leads through its insulator, if it holds a molecule of N₂, or if it partly crystallised. A cell of the glass fails for either of the last two reasons, and also counts as partly crystallised if neighbouring cations' bond-order vectors q₆ overlap by over 0.5 on average. One with a bond between two anions is also run in r²SCAN on 2×2×2 k-points, and fails unless it has a gap of at least 0.5 eV there. Any that fail several tests are counted under only one. The method's own check against measurements was made without these tests. In 1 of the 6 cells of the glass that count, the relaxation stopped with a force of over 0.1 eV/Å left. The largest is 0.21 eV/Å. In 4 of the 6 cells of the glass that count, the conduction edge passes over a different number of empty levels in the snapshot than at rest, so its shift with the vibrations is partly a change of level. PET-MAD gives forces in two ways, as the gradient of its energy and by a quicker direct prediction, which needn't agree with it. The glass alone was quenched with the gradient. The stacks, and the glasses in the method's own check against measurements, were quenched with the direct forces. On average, the middles of the stacks' films are 88% as dense as the glass. The optical permittivity is from r²SCAN in VASP.", "check_against_measurements": {"summary": "Barriers for holes were compared with 18 photoemission values from three groups, mostly of simple oxides on GaN. A change of insulator within one group's values was 0.63 eV off, against 1.03 eV for predicting no change, but among the metal oxides alone it was hardly better than predicting no change. Barriers for electrons failed the same check (1.6 eV off, no better than no change), and oxynitrides, the interface's own dipole and the other properties are unchecked.", "properties": {"barrier for holes": {"bar": "missed, with an error in a change of 0.63 eV, where 0.5 was allowed and predicting no change gives 1.03", "least_change_taken_as_resolved": "0.65 eV"}}, "failed": {"barrier for electrons": "an error in a change of 1.63 eV, against a bar of 0.50 and 1.60 for predicting no change"}}, "known_limit": "Against 12 measured cases on GaN and SiC, ten of this method's conduction edges were within about 0.8 eV, as often high as low. MgO's was about 3 eV too low, and that of an oxide of Al and Ti 1.5 eV too high. So a change in the barrier for electrons between insulators was no better than predicting none.", "caveats": ["By our own rule, a cell is partly crystallised if its cations' strongest Bragg peak is over half a perfect crystal's. Glassy ones have 0.15 to 0.4 of it, and some lie between.", "The hybrid's gaps of these glasses can miss those of real films by about 2 eV either way. Silica's is 9.9 eV against a measured 8.9 (Afanas'ev and Stesmans, 2000), and MgO's barriers on GaN are 2.3 eV for holes and 0.1 for electrons, against a measured 1.2 and 2.8 (Supardan and colleagues, 2019)."], "against_photoemission": "This very pair wasn't compared. In the check's TiO₂ on GaN, the insulator's conduction edge over the channel's valence edge is 0.53 eV above one group's measured value, and the barrier for holes is 0.34 eV above one group's measured value. This design may miss by another amount.", "percent_of_stacks_with_a_gap": 100.0, "channel_gap_ev": 3.154, "values": {"electron_barrier_ev": 0.794, "hole_barrier_ev": 0.999, "insulator_gap_ev": 4.946, "density_g_cm3": 4.499, "optical_permittivity": 4.361}, "standard_errors_of_sampling": {"electron_barrier_ev": 0.092, "hole_barrier_ev": 0.101, "insulator_gap_ev": 0.039, "density_g_cm3": 0.086, "optical_permittivity": 0.077}, "tests_of_the_structures": {"stacks": {"calculated": 10, "passed": 10}, "cells_of_the_glass": {"calculated": 6, "passed": 6}}, "definitions": "The barrier for holes is the channel's valence edge less the insulator's, and that for electrons is the insulator's conduction edge less the channel's. By our own rule, the glass's valence edge passes over one filled level for every 20 anions, which in oxides usually puts it 0.2 to 0.7 eV under the highest, and with nitrogen can put it further. Its conduction edge passes over up to as many empty levels that are spread over fewer than ten atoms.", "run_times": ["r²SCAN and HSE06 on the channel's crystal in our DFT code (4 atoms): 11 s on 16 vCPUs (Intel Xeon).", "melt and quench of the insulator on the channel with PET-MAD, 10 runs (284 atoms): 554 to 1,378 s each on 16 vCPUs (AMD EPYC, Intel Xeon).", "r²SCAN relaxation of the stack in our DFT code, 10 runs (374 atoms): 378 to 1,864 s each on 16 vCPUs (Intel Xeon).", "melt, quench and vibrations of the glass with PET-MAD, on its energy's gradient, 6 runs (104 atoms): 3,385 to 3,578 s each on 4 vCPUs (AMD EPYC).", "r²SCAN relaxation of the glass in our DFT code, 6 runs (104 atoms): 181 to 881 s each on 16 vCPUs (AMD EPYC, Intel Xeon).", "levels of the glass in our DFT code, once with HSE06 and twice with dielectric-dependent PBE0, 6 runs (104 atoms): 277 to 481 s each on 16 vCPUs (AMD EPYC, Intel Xeon)."]}